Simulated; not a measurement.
{"formula": "Cu2NiSn", "space_group": "Fm-3m", "property": "relaxed structure and ground state", "method": {"name": "PBEsol", "program": "VASP 6.6.1", "in_general": "The crystal is relaxed with density functional theory in VASP, a plane-wave PAW code, using PBEsol, a GGA functional, with spin. DFT starts from a learned potential's guess (PET-MAD or PET-OMat) where that lies near the starting structure, and from the starting structure too where the guess goes far. A few collinear magnetic orders are tried wherever a moment survives, and the relaxation keeps the starting symmetry unless such an order lowers it. All this is at 0 K, for perfectly ordered crystals, without zero-point energy, spin–orbit coupling, a Hubbard U or long-range dispersion forces. VASP gives the energies, forces and stresses, and our own optimiser moves the atoms and the cell, with the stress corrected for the finite cutoff."}, "values": {"volume_Å3_per_atom": 13.35, "density_g_per_cm3": 9.47, "formation_energy_eV_per_atom": 0.02, "band_gap_eV": 0.0, "magnetic_order": "none"}, "structure": {"cell": {"a": 5.977}, "sites": [["Cu", "8c", 0.25, 0.25, 0.25], ["Ni", "4a", 0, 0, 0], ["Sn", "4b", 0.5, 0.5, 0.5]], "relaxed_in": "PBEsol", "starting_structure": "a calculated one from the Materials Project", "before_relaxation": {"space_group": "Fm-3m", "cell": {"a": 6.051}, "sites": [["Cu", "8c", 0.25, 0.25, 0.25], ["Ni", "4a", 0, 0, 0], ["Sn", "4b", 0.5, 0.5, 0.5]]}}, "notes_on_the_results": {"notes": ["Relaxed Cu₂NiSn: space group Fm-3m, 4 atoms in the primitive cell, 13.35 Å³ per atom, 9.47 g/cm³", "Neighbours: Cu has 4 Ni at 2.59 Å, 4 Sn at 2.59 Å and 6 Cu at 2.99 Å. Ni has 8 Cu at 2.59 Å and 6 Sn at 2.99 Å. Sn has 8 Cu at 2.59 Å and 6 Ni at 2.99 Å.", "Formation energy: 0.020 eV per atom, from fcc Cu (space group Fm-3m), ferromagnetic fcc Ni (space group Fm-3m) and white Sn (space group I4_1/amd; PBEsol puts this form 30 meV per atom lower than grey Sn).", "Magnetism: no moments. No lower state came from starting with parallel spins.", "Band gap (PBEsol): none, so it is a metal. The density of states at the Fermi level, averaged over about 0.1 eV, is 0.41 per eV per atom."]}, "run_times": {"this_calculation": ["The learned potential PET-OMat, first guess at the structure, which DFT may not use (4 atoms): 7 s on 4 vCPUs (Intel Xeon).", "VASP, PBEsol single point, 3 runs (4 atoms, light settings): from 10 s (432 k-points) to 21 s (5×5×5 k-mesh, spin-polarised) on 16 vCPUs (AMD EPYC), summing to 46 s.", "The learned potential PET-OMat, finite-difference Hessian to precondition DFT's relaxation, 2 runs (4 atoms): 7 to 9 s each on 4 vCPUs (Intel Xeon).", "VASP, PBEsol relaxation, 2 runs (4 atoms, 3 steps): 25 s (7×7×7 k-mesh) and 66 s (13×13×13 k-mesh) on 16 vCPUs (AMD EPYC).", "VASP, PBEsol single point with band energies (4 atoms, 9×9×9 k-mesh, bands at 83 k-points): 23 s on 16 vCPUs (Intel Xeon).", "Together these used 44 vCPU-minutes."]}}